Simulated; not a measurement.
{"formula": "La2ScVS6", "space_group": "P2_1/c", "property": "lattice thermal conductivity", "of": {"temperature_K": 600}, "method": {"name": "the phonons' Boltzmann equation with three-phonon, four-phonon and isotope scattering but none by spins, and wave-like tunnelling between branches, on forces from r²SCAN", "program": "The DFT code, phono3py 4.13 and FourPhonon 1.3, with our own scripts for the force constants", "known_error": "In our test of r²SCAN near 300 K on 7 crystals with such strongly damped phonons, it was typically a factor of 1.4 from the measured value, and mostly too low. None of those was a metal or a magnet, or held hydrogen."}, "notes": ["The crystal is taken as perfectly ordered, and any mixing of its elements on one kind of site, as in a solid solution, would usually lower the conductivity, and greatly if their masses differ widely.", "The conductivity is a mean over directions, for the perfect lattice as it is at 0 K, whether or not that survives to this temperature.", "The force constants were fitted to the forces in 70 randomly displaced supercells, without the long-range forces of Born charges, for which the crystal's gap in r²SCAN is too narrow.", "The forces are those of the ferromagnetic state that was calculated, at 0 K. Heat that the spins carry is left out, and so is their scattering of phonons. That scattering would lower the lattice's part, above all where the spins are disordered. In our test at 300 K, MnF₂, MnO and MnTe, and NiO and Fe₂O₃ with a U, came out at 0.7 to 1.4 times their measured conductivities, but Cr₂O₃ at 3.4 times.", "The strongest bonds set the cubic forces' share, which says little of a loosely held atom.", "The carriers' medians are weighted by the heat that each mode carries, and that of the free path needn't be the product of the other two. These medians follow whichever modes still carry the heat, so more scattering can raise them.", "Branches are counted from the lowest at each wavevector.", "The phonons' mesh has 315 wavevectors, and a listed mode's share of the heat is that of all its equivalent wavevectors together. The modes nearest Γ also stand for the longer waves that the mesh misses, so their shares, and those of the lowest frequencies, depend on the mesh.", "Tunnelling between branches is in the conductivity, and is left out of the shares of the heat and of the medians.", "An element's sites are numbered in the order in which the structure lists them.", "The heat capacity and the diffusivity too are the vibrations' alone.", "Wavevectors q are in the reciprocal axes of the conventional cell.", "The remaining notes are on the crystal's structure and ground state.", "r²SCAN can choose the wrong magnetic order, or give one to a crystal that really has none."], "caution": "Some of these results are doubtful; see the notes after them.", "values": {"conductivity_W_per_m_K": 1.4, "conductivity_by_axis_W_per_m_K": {"a": 1.1, "b": 1.5, "c": 1.6}, "principal_conductivities_W_per_m_K": [1.1, 1.5, 1.7], "isotopically_pure_conductivity_W_per_m_K": 1.4, "conductivity_in_100_nm_grains_W_per_m_K": 1.2, "conductivity_by_axis_within_one_100_nm_grain_W_per_m_K": {"a": 0.99, "b": 1.2, "c": 1.4}, "frequency_below_which_heat_is_carried_in_100_nm_grains_cm-1": {"50%": 53, "90%": 222}, "percent_of_heat_by_the_lowest_three_branches_in_100_nm_grains": 59, "lattice_thermal_diffusivity_mm2_per_s": 0.78, "isochoric_heat_capacity_MJ_per_m3_K": 1.85, "heat_carriers": {"median_free_path_nm": 14, "median_speed_km_per_s": 2.4, "median_lifetime_ps": 5.5, "percent_of_heat_capacity_that_carries_half_the_heat": 0.68}, "frequency_below_which_heat_is_carried_cm-1": {"50%": 49, "90%": 196}, "percent_of_heat_by_frequency_cm-1": {"0 to 50": 55, "50 to 100": 21, "100 to 150": 9, "150 to 200": 4, "200 to 250": 4, "250 to 300": 3, "over 300": 3}, "percent_of_heat_by_branch": {"1": 19, "2": 23, "3": 25, "4": 4, "5": 1, "6": 1, "7 to 60": 27}, "modes_that_carry_the_most_heat": [{"branch": 3, "at": "q = (0, 1/7, 1/5)", "equivalent_wavevectors": 4, "frequency_cm-1": 55, "speed_km_per_s": 4.9, "lifetime_ps": 7.9, "percent_of_heat": 3.3}, {"branch": 3, "at": "q = (1/9, 0, −1/5)", "equivalent_wavevectors": 2, "frequency_cm-1": 33, "speed_km_per_s": 5.0, "lifetime_ps": 14, "percent_of_heat": 3.2}, {"branch": 3, "at": "q = (1/9, 0, 0)", "equivalent_wavevectors": 2, "frequency_cm-1": 33, "speed_km_per_s": 4.6, "lifetime_ps": 14, "percent_of_heat": 2.9}, {"branch": 2, "at": "q = (0, 1/7, 0)", "equivalent_wavevectors": 2, "frequency_cm-1": 23, "speed_km_per_s": 3.4, "lifetime_ps": 22, "percent_of_heat": 2.8}, {"branch": 3, "at": "q = (0, 1/7, 0)", "equivalent_wavevectors": 2, "frequency_cm-1": 37, "speed_km_per_s": 5.2, "lifetime_ps": 9.3, "percent_of_heat": 2.7}, {"branch": 3, "at": "q = (1/9, 1/7, −1/5)", "equivalent_wavevectors": 4, "frequency_cm-1": 49, "speed_km_per_s": 4.7, "lifetime_ps": 6.5, "percent_of_heat": 2.6}, {"branch": 3, "at": "q = (0, 0, 1/5)", "equivalent_wavevectors": 2, "frequency_cm-1": 39, "speed_km_per_s": 4.9, "lifetime_ps": 9.9, "percent_of_heat": 2.5}, {"branch": 3, "at": "q = (1/9, 1/7, 0)", "equivalent_wavevectors": 4, "frequency_cm-1": 50, "speed_km_per_s": 4.6, "lifetime_ps": 6.2, "percent_of_heat": 2.3}], "heat_capacity_weighted_anharmonic_linewidth_percent_of_frequency": 4.5, "cubic_forces_at_classical_thermal_displacements_percent_of_harmonic": 25, "four_phonon_percent_of_heat_carrying_phonons_scattering": 8, "tunnelling_percent_of_conductivity": 26}, "structure": {"cell": {"a": 6.491, "b": 7.108, "c": 11.44, "beta": 124.08}, "sites": [["La", "4e", 0.2832, 0.092, 0.7505], ["Sc", "2a", 0, 0, 0], ["V", "2d", 0.5, 0, 0.5], ["S", "4e", 0.1508, 0.0235, 0.2568], ["S", "4e", 0.242, 0.6866, 0.0525], ["S", "4e", 0.3746, 0.1957, 0.0526]], "relaxed_in": "r²SCAN", "starting_structure": "a calculated one from the Alexandria database"}, "ground_state": {"method": "r²SCAN", "program": "dft", "energy_above_hull_meV_per_atom": 14, "magnetic_order": "ferromagnetic"}, "notes_on_the_results": {"notes": ["The direction of the lowest principal value lies 8° from a.", "The conductivity would be 7% higher without four-phonon scattering, and unchanged in the relaxation-time approximation.", "Our own correction for the longest sound waves, which phono3py's mesh samples poorly, gives 12% of the conductivity.", "The grains' walls are taken to scatter every phonon. The conductivity in grains includes 0.37 W/(m K) of tunnelling, which was calculated again with the walls' scattering added to the modes' widths. The values by axis within one grain include tunnelling.", "Tunnelling isn't calculated again for the mean values without four-phonon scattering and with one isotope of each element, but is held at 0.37 W/(m K).", "By the fitted force constants, the lowest optical mode at Γ is 65 cm⁻¹, with 65% of its kinetic energy on La and 22% on S (11% on S2); and the lowest mode of the waves that double the cell, at q = (1/2, 0, 0), is 43 cm⁻¹, moving the atoms mostly along a, with 68% of its kinetic energy on La and 25% on S (18% on S1). A mode can be low because its atoms are heavy, so these shares needn't show which atom is held most loosely.", "At 600 K its phonons are strongly damped. Heat then also shifts their frequencies, which is left out, and can change the value by a third or more.", "A separate calculation of its harmonic spectrum, by frozen waves, found no imaginary mode at its own wavevectors.", "The remaining notes are on the crystal's structure and ground state.", "The gap depends on the magnetic order: on the k-points of the final runs in r²SCAN, an order with opposed spins at +1.4 meV per V has a gap about 0.3 eV wider than the given order's.", "Calculated moments can open a gap as narrow as this crystal's in one that is really a metal, as r²SCAN's do in TaSe₂, though a real gap may also be wider."]}, "run_times": {"this_property": ["Drawing of randomly displaced supercells: 2 s on 4 vCPUs (AMD EPYC).", "r²SCAN single point, 72 runs (spin-polarised): from 99 s (60 atoms, 18 k-points) to 17 min (100 atoms, 16 k-points) on 16 vCPUs, summing to 8.6 h.", "r²SCAN single point, 2 runs (100 atoms, 40 k-points, spin-polarised): 7.6 to 17 min each on 32 vCPUs (AMD EPYC).", "phono3py and FourPhonon, phonon Boltzmann transport with three-phonon scattering and randomly sampled four-phonon processes, after a fit of force constants to given forces (20 atoms, 315 three-phonon q-points): 5.2 min on 16 vCPUs (Intel Xeon).", "Together these used 151 vCPU-hours."]}}